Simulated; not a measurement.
{"formula": "Ba3AgAu3", "space_group": "Imm2", "property": "orbital make-up of the electronic states", "method": {"name": "r²SCAN, with Löwdin's projections of the states", "program": "our DFT code", "known_error": "In our tests on 61 crystals, our DFT code and VASP agreed within 0.05 eV on a centre and 1 point on a share nine times in ten, but another choice of orbitals often changes a share by 10 to 60% of itself, and typically moves a centre by 0.1 eV, or by 0.3 for an early metal's d and 0.7 for a metal's p."}, "notes": ["Our DFT code projects the states on free atoms' orbitals, made orthogonal by Löwdin's method, and our own script averages over energy, so counts and shares are approximate.", "A shell's centre is the mean energy of the middle 80% of its filled states, over all its element's atoms, and its marks are the means around their 10% and 90% points. Its count includes its share of the bonds, so a formally empty shell has one too.", "Energies are from the Fermi level, and states are counted down to −12 eV, or −17 for Ba 5p. A shell may have gaps between its marks, so its centre is a mean and needn't be a level. Weight in a distant band can pull a mark far out, and the centre too.", "Densities of states are of both spins, and are converged to about 5%, except beside narrow peaks and in dips. Those at the Fermi level are averaged over about 0.1 eV, so beside a steep edge they take in its tail.", "The rest of the states lies in shells that aren't named, such as most elements' outer s, or in no orbital, as between the atoms. Most metals' empty p shells aren't projected on, so their neighbours' counts and shares take in part of that weight.", "The empty d shell of Ba is projected on for the shares, and not for the counts.", "The d shell of Ba is wide enough to take in part of the neighbours' states, so its weight at the Fermi level can be too high.", "These states are calculated without spin–orbit coupling, which would split Au 5d and Ba 5p."], "structure": {"cell": {"a": 4.485, "b": 4.707, "c": 21.294}, "sites": [["Ba", "2a", 0, 0, 0], ["Ba", "2a", 0, 0, 0.3652], ["Ba", "2b", 0, 0.5, 0.1782], ["Ag", "2b", 0, 0.5, 0.7471], ["Au", "2a", 0, 0, 0.5337], ["Au", "2a", 0, 0, 0.8264], ["Au", "2b", 0, 0.5, 0.6171]], "relaxed_in": "r²SCAN", "starting_structure": "a calculated one from the Alexandria database"}, "values": {"filled_shells": {"Ba 5p": {"electrons_per_atom": 6.0, "centre_eV": -14.24, "lower_mark_eV": -14.4, "upper_mark_eV": -14.0}, "Ag 4d": {"electrons_per_atom": 9.9, "centre_eV": -4.96, "lower_mark_eV": -5.6, "upper_mark_eV": -3.8}, "Au 5d": {"electrons_per_atom": 9.8, "centre_eV": -4.5, "lower_mark_eV": -5.4, "upper_mark_eV": -3.7}}, "states_at_the_fermi_level_per_eV_per_atom": 0.65, "mean_states_per_eV_per_atom_in_ranges_from_the_fermi_level": {"−1.5 to 0 eV": 0.35, "−0.3 to 0 eV": 0.53, "0 to 0.3 eV": 0.57, "0 to 1.5 eV": 0.92}, "shares_at_the_fermi_level_percent": {"Ba 5d": 58, "Au 5d": 3, "Ag 4d": 1, "the rest": 39}, "states_at_the_fermi_level_per_eV_per_atom_of_its_element": {"Ba 5d": 0.89, "Ag 4d": 0.026, "Au 5d": 0.039}}, "ground_state": {"method": "r²SCAN", "program": "our DFT code", "energy_above_hull_meV_per_atom": 19, "magnetic_order": "none"}, "notes_on_the_results": {"notes": ["Within 1.5 eV of the Fermi level the density of states, per eV and atom and averaged over about 0.1 eV, is highest (1.69) at +1.30 eV. Within 1.5 eV of the Fermi level it is lowest (0.13) at the lower end of that range."]}, "run_times": {"this_property": ["Our DFT code, r²SCAN single point with density of states, 2 runs (7 atoms, 8×8×8 k-mesh, 15×15×15 k-mesh for the density of states): 94 to 96 s each on 16 vCPUs (AMD EPYC).", "Of these, the runs added for the analysis of the shells (methods run: r²SCAN) used 26 vCPU-minutes.", "Of these, the runs added for the analysis of the Fermi level (methods run: r²SCAN) used 25 vCPU-minutes.", "A calculation may also rest on runs that weren't added for it."]}}